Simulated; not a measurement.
{"formula": "CaIn2TiO6", "space_group": "R3", "property": "Bader charges", "method": {"name": "r²SCAN, with Bader's analysis of the density", "program": "our DFT code", "known_error": "In our tests on over 100 crystals, our DFT code's and VASP's mean charges of an element differed by 0.01 e in the median, and by about 0.3 e at most, in perchlorates, where our DFT code's match a calculation with all the electrons."}, "notes": ["A Bader charge is not an oxidation state: in a salt it's usually smaller, and in an alloy it also counts how the atoms share the space.", "Our own script averages the atoms' charges, and gives any maximum of the density on a bond between two like atoms of a non-metal or metalloid to those atoms.", "The remaining notes are on the crystal's structure and ground state.", "In a wide-gap oxide of Ti, V, Nb, Ta, Mo or W, the gap in r²SCAN is typically 0 to 15% below the measured edge of absorption, by our tests."], "values": {"mean_charges_e": {"Ca": 1.59, "In": 1.95, "Ti": 2.35, "O": -1.31}, "mean_basin_volumes_Å3": {"Ca": 11.4, "In": 12.2, "Ti": 7.1, "O": 13.6}}, "structure": {"cell": {"a": 5.449, "c": 14.524}, "sites": [["Ca", "3a", 0, 0, 0], ["In", "3a", 0, 0, 0.2178], ["In", "3a", 0, 0, 0.7209], ["Ti", "3a", 0, 0, 0.5118], ["O", "9b", 0.0282, 0.338, 0.1181], ["O", "9b", 0.0676, 0.6858, 0.2745]], "relaxed_in": "r²SCAN", "starting_structure": "a calculated one from the Alexandria database"}, "ground_state": {"method": "r²SCAN", "program": "our DFT code", "energy_above_hull_meV_per_atom": 95, "magnetic_order": "none"}, "run_times": {"this_property": ["Our DFT code, r²SCAN single point with Bader charges (10 atoms, 7×7×7 k-mesh): 17 s on 4 vCPUs (AMD EPYC)."]}}